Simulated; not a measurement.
{"formula": "LiAlSi2O6", "space_group": "C2/c", "property": "relaxed structure and ground state", "method": {"name": "r²SCAN", "program": "dft", "in_general": "The crystal is relaxed with density functional theory in a plane-wave PAW code, using r²SCAN, a meta-GGA functional, with spin. DFT starts from a learned potential's guess (PET-MAD or PET-OMat) where that lies near the starting structure, and from the starting structure too where the guess goes far. A few collinear magnetic orders are tried wherever a moment survives, and the relaxation keeps the starting symmetry unless such an order lowers it. All this is at 0 K, for perfectly ordered crystals, without zero-point energy, spin–orbit coupling, a Hubbard U or long-range dispersion forces."}, "structure": {"cell": {"a": 9.495, "b": 8.387, "c": 5.221, "beta": 110.42}, "sites": [["Li", "4e", 0, 0.2284, 0.25], ["Al", "4e", 0, 0.593, 0.25], ["Si", "8f", 0.2061, 0.0937, 0.7416], ["O", "8f", 0.1095, 0.4171, 0.1417], ["O", "8f", 0.1348, 0.2674, 0.7], ["O", "8f", 0.1441, 0.016, 0.4364]], "relaxed_in": "r²SCAN", "starting_structure": "a measured one from the Crystallography Open Database", "before_relaxation": {"space_group": "C2/c", "cell": {"a": 9.462, "b": 8.392, "c": 5.221, "beta": 110.18}, "sites": [["Li", "4e", 0, 0.2253, 0.25], ["Al", "4e", 0, 0.5933, 0.25], ["Si", "8f", 0.2059, 0.0935, 0.7441], ["O", "8f", 0.1097, 0.4177, 0.1406], ["O", "8f", 0.1353, 0.2671, 0.6995], ["O", "8f", 0.1434, 0.0133, 0.4417]]}}, "values": {"volume_Å3_per_atom": 9.74, "density_g_per_cm3": 3.17, "formation_energy_eV_per_atom": -3.029, "cohesive_energy_eV_per_atom": 6.18, "band_gap_eV": 6.46, "least_direct_gap_eV": 6.56, "magnetic_order": "none"}, "measured": ["Measured at 293 K: a = 9.462 Å, b = 8.392 Å, c = 5.221 Å and β = 110.18° (Acta Crystallographica B, 1999; COD 2003129). The relaxed volume is 0.1% larger. In the measured cell, the relaxed fractional coordinates put every atom within 0.04 Å of its measured place."], "notes_on_the_results": {"notes": ["Relaxed LiAlSi₂O₆: space group C2/c, 20 atoms in the primitive cell, 9.74 Å³ per atom, 3.17 g/cm³", "Neighbours: Li has 6 O (2 at 2.08, 2 at 2.25 and 2 at 2.27 Å). Al has 6 O (2 at 1.82, 2 at 1.95 and 2 at 2.00 Å) [AlO₆ octahedron, angles 79 to 100°]. Si has 4 O (1 at 1.59, 2 at 1.63 and 1 at 1.64 Å) [SiO₄ tetrahedron, angles 104 to 117°]. O1 has 1 Si at 1.64 Å, 2 Al at 1.95 and 2.00 Å and 1 Li at 2.08 Å. O2 has 1 Si at 1.59 Å, 1 Al at 1.82 Å (Si–O–Al 149°) and 1 Li at 2.27 Å. O3 has 2 Si at 1.63 Å (139° apart) and 1 Li at 2.25 Å. The shortest Li–Si distance is 2.86 Å, Li–Al 3.01 Å, Al–Al 3.04 Å, Si–Si 3.05 Å and Al–Si 3.11 Å.", "Formation energy: −3.029 eV per atom, from bcc Li (space group Im-3m), fcc Al (space group Fm-3m), Si (space group Fd-3m) and O₂ molecules.", "Magnetism: no moments survive from a start with parallel spins.", "Band gap (r²SCAN): 6.46 eV, indirect, from the zone-boundary point k = (1, 0, 0) to Γ. The least direct gap is 6.56 eV, at Γ. Here k is in the reciprocal axes of the conventional cell."]}, "run_times": {"this_calculation": ["r²SCAN single point (20 atoms, 48 k-points, spin-polarised): 24 s on 4 vCPUs (Intel Xeon).", "r²SCAN single point (20 atoms, 224 k-points): 4 s on 16 vCPUs (AMD EPYC).", "r²SCAN relaxation (20 atoms, 48 k-points, 6 steps): 10 s on 16 vCPUs (AMD EPYC).", "r²SCAN single point with band energies (20 atoms, 48 k-points, bands at 105 k-points): 6 s on 16 vCPUs (AMD EPYC).", "r²SCAN single point with band energies (20 atoms, 48 k-points, bands at 10 k-points): 9 s on 4 vCPUs (Intel Xeon).", "Together these used 7.5 vCPU-minutes."]}}